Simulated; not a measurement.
{"formula": "CaP", "space_group": "P-62m", "property": "piezoelectric response", "method": {"name": "r²SCAN, from the Berry phases and stresses of strained cells, the Born charges and the vibrations at Γ, at 0 K", "program": "dft", "known_error": "In our tests of r²SCAN on three crystals like wurtzite, d₃₃ was 2 to 20% from the measured one, and a soft crystal's coefficients, or those whose electrons' and atoms' parts largely cancel, can be much further off."}, "notes": ["The coefficients are the independent ones of one domain, in Voigt's notation, with x along a and y in the plane of a and b. e is for a held strain, and d for a free crystal."], "caution": "Some of these results are doubtful; see the notes after them.", "values": {"largest_longitudinal_e_C_per_m2": 0.09, "largest_longitudinal_d_pC_per_N": 1.4, "largest_shear_d_pC_per_N": 2.8, "size_of_hydrostatic_d_pC_per_N": 0.0, "largest_longitudinal_g_mV_m_per_N": 15.6, "largest_thickness_coupling_k2_percent": 0.1, "largest_shear_thickness_coupling_k2_percent": 0.3, "largest_clamped_film_e31f_C_per_m2": 0.13, "largest_harvesting_figure_GPa": 0.2, "e_C_per_m2": {"e11": -0.09}, "d_pC_per_N": {"d11": -1.4}, "elastic_constants_GPa": {"C11": 106, "C12": 38.1, "C13": 26.9, "C33": 114, "C44": 35.7}}, "structure": {"cell": {"a": 7.636, "c": 5.725}, "sites": [["Ca", "3f", 0.3083, 0, 0], ["Ca", "3g", 0.6428, 0, 0.5], ["P", "2e", 0, 0, 0.3042], ["P", "4h", "1/3", "2/3", 0.2008]], "relaxed_in": "r²SCAN", "starting_structure": "a calculated one from the Materials Project"}, "ground_state": {"method": "r²SCAN", "program": "dft", "energy_above_hull_meV_per_atom": 0, "magnetic_order": "none"}, "notes_on_the_results": {"notes": ["The longitudinal e is largest in size along a, at −0.09 C/m². Of that, +0.01 comes from the electrons with the atoms held, and −0.10 from the atoms' shifts, to which the vibration at 269 cm⁻¹ (57% P and 43% Ca, by kinetic energy) gives −0.13.", "A plate's most nearly longitudinal thickness vibration has a coupling k² of up to 0.1%, with the plate's normal along a. Along it, the static permittivity with the cell held is 10.0, and the stiffness against stretching is 106 GPa. A shear thickness vibration's k² is up to 0.3%, with the normal along the lattice's [1 −1 0].", "In a film that its substrate holds in the plane, the transverse coefficient e₃₁,f, which is the charge on its faces for a stretch in the plane, is up to 0.13 C/m² in size, with the film's normal along a. The harvesting figure e₃₁,f²/ε is up to 0.2 GPa, with the normal along a, where the film's relative permittivity is 10.0.", "In size, the largest longitudinal d is 1.4 pC/N, along a. The largest voltage coefficient g of a plate with electrodes on its faces, which is d over the free crystal's permittivity, both along its normal, is 15.6 mV m/N, along a. The largest shear coefficient of any cut is 2.8 pC/N in size, with the field along the lattice's [1 −1 0], and the shear in a plane that contains the field. The crystal isn't polar, so an equal pressure on all sides gives no polarisation.", "No total e here reaches 0.1 C/m², and two programs' values can differ by 0.02 C/m², so e and the figures that follow from it are rough.", "The remaining notes are on the crystal's structure and ground state.", "At its size, the gap in r²SCAN is typically 20 to 40% too narrow, by our tests, and can be under half the real one."]}, "run_times": {"this_property": ["r²SCAN DFPT Γ-point phonons, permittivity and Born charges with their ground state (12 atoms, 96 k-points, 288-point k-mesh for the field's response in a reduced basis): 5.7 min on 16 vCPUs (Intel Xeon).", "r²SCAN single point with Berry-phase polarisation, 5 runs (12 atoms, 150 k-points): 36 to 66 s each on 4 vCPUs (AMD EPYC), summing to 4.0 min.", "Together these used 1.8 vCPU-hours."]}}